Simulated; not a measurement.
{"formula": "OsI2Cl8", "space_group": "C2/m", "property": "relaxed structure and formation energy", "method": {"name": "r²SCAN+rVV10", "program": "dft", "known_error": "On crystals of molecules or chains in our tests, it missed measured formation enthalpies by 0.07 eV per atom and volumes by 3% on average. Its competing phases and elements may have used any of our builds. Put on one zero, their energies agreed within 0.13 meV per atom in nine of ten, but about one magnetic run in fifty ended in another state."}, "notes": ["The values with spin–orbit coupling rest on a further run, with no atom moved and the spins started along c. All the others leave it out.", "The hull is built from a list of measured and predicted phases of these elements, in the same method. Most of those were relaxed by a learned potential and then loosely by DFT, which in a few left the potential's cell as it was.", "In our tests the cohesive energies of 22 transition metals missed by 0.4 eV per atom on average, and a compound carries its elements' errors in proportion.", "The cohesive energy is relative to free atoms, and not to free molecules.", "A label such as Cl1 counts that element's sites, in the structure's order.", "The formation energy is relative to hcp Os, solid I₂ and Cl₂ molecules.", "Our list of phases has no other structure of this formula, so none was compared.", "Without a U, r²SCAN+rVV10 can turn an insulating oxide or halide with moments into a metal.", "The magnetic orders were compared without spin–orbit coupling, which is strong on Os, and can change which is lowest.", "r²SCAN+rVV10 can give a metal moments that are too large, or that the real one lacks, and can choose the wrong order."], "caution": "Some of these results are doubtful; see the notes after them.", "structure": {"cell": {"a": 16.053, "b": 6.921, "c": 6.162, "beta": 109.42}, "sites": [["Os", "2a", 0, 0, 0], ["I", "4i", 0.2579, 0, 0.483], ["Cl", "4i", 0.0805, 0, 0.3957], ["Cl", "4i", 0.4127, 0, 0.5691], ["Cl", "8j", 0.0914, 0.2317, 0.9401]], "relaxed_in": "r²SCAN+rVV10", "before_relaxation": {"source": "a calculated one from the Alexandria database", "space_group": "C2/m", "cell": {"a": 15.816, "b": 7.131, "c": 7.496, "beta": 110.43}, "sites": [["Os", "2a", 0, 0, 0], ["I", "4i", 0.2497, 0, 0.4627], ["Cl", "4i", 0.0653, 0, 0.3371], ["Cl", "4i", 0.4101, 0, 0.5716], ["Cl", "8j", 0.0998, 0.2267, 0.9821]]}}, "values": {"formation_energy_eV_per_atom": -0.48, "energy_above_hull_meV_per_atom": 20, "cohesive_energy_eV_per_atom": 2.48, "band_gap_eV": 0.0, "states_at_fermi_level_per_eV_per_atom": 0.05, "unenhanced_sommerfeld_coefficient_mJ_per_K2_per_mol_of_atoms": 0.12, "density_g_per_cm3": 3.74, "volume_Å3_per_atom": 29.35, "magnetic_order": "antiferromagnetic", "kind_of_order_is_decided_in_this_method": true, "net_moment_μB_per_formula_unit": 0.0, "formation_energy_with_spin_orbit_eV_per_atom": -0.486, "band_gap_with_spin_orbit_eV": 0.0, "states_at_fermi_level_with_spin_orbit_per_eV_per_atom": 0.06, "dimensions_of_bonding": 0, "is_polar": false, "nearest_neighbours_Å": {"Os–Cl": 2.29, "I–Cl": 2.36}, "neighbours": {"Os": "6 Cl (4 at 2.29 and 2 at 2.35 Å) [OsCl₆ octahedron]", "I": "2 Cl at 2.36 and 2.72 Å (179° apart)", "Cl1": "1 Os at 2.35 Å and 1 I at 2.72 Å (Os–Cl–I 113°)", "Cl2": "1 I at 2.36 Å", "Cl3": "1 Os at 2.29 Å"}, "lowest_mixture_of_other_formulas": [{"formula": "OsCl5", "space_group": "P-1", "share_of_atoms": 0.545, "formation_energy_eV_per_atom": -0.674, "structure_is_from": "OQMD"}, {"formula": "ICl", "space_group": "P2_1/c", "share_of_atoms": 0.273, "formation_energy_eV_per_atom": -0.251, "structure_is_from": "the Materials Project"}, {"formula": "ICl3", "space_group": "P-1", "share_of_atoms": 0.182, "formation_energy_eV_per_atom": -0.355, "structure_is_from": "the Materials Project"}], "energy_above_that_mixture_meV_per_atom": 20}, "notes_on_the_results": {"notes": ["DFT reaches this structure both by itself and after a learned potential has taken the relaxation's first steps. No distortion of lower symmetry was looked for, except any that an order of spins or orbitals brings, so the crystal may be unstable against one.", "The states at the Fermi level are averaged over about 0.1 eV. Its bands overlap so little that this average may be what gives it most of them, so they and the Sommerfeld coefficient are only rough.", "The crystal's relaxation moved far from the starting structure.", "The strongest bonds, judged by their lengths, form separate OsI₂Cl₈ groups, and the shortest contact between those is Cl–Cl at 3.19 Å.", "In its magnetic order, a distortion strains the crystal by up to 0.3%, which is averaged out in the structure that is given.", "Any gap is under 0.05 eV, as the valence and conduction bands touch or nearly do. They are at most 0.01 eV apart. The crystal's molecules are separate and have unpaired electrons, so the run could miss a gap that needs those to stay on their own molecules, or the molecules to distort or pair up.", "With spin–orbit coupling it has no gap, as the valence and conduction bands touch. Without it there is none, as they touch."]}, "run_times": {"relaxation_and_ground_state": ["The learned potential PET-MAD, first guess at the structure, which DFT may not use (11 atoms): 14 s on 4 vCPUs (Intel Xeon).", "r²SCAN+rVV10 single point, 3 runs (11 atoms): from 17 s (84 k-points, light settings) to 23 s (30 k-points, spin-polarised) on 4 vCPUs (Intel Xeon), summing to 62 s.", "r²SCAN+rVV10 single point, 18 runs (spin-polarised, light settings): from 6 s (11 atoms, 84 k-points) to 28 s (22 atoms, 50 k-points) on 16 vCPUs (Intel Xeon), summing to 4.9 min.", "r²SCAN+rVV10 relaxation, 6 runs (spin-polarised): from 6 s (11 atoms, 48 k-points, 5 steps) to 57 s (22 atoms, 144 k-points, 2 steps) on 16 vCPUs, summing to 3.3 min.", "r²SCAN+rVV10 relaxation, 2 runs (22 atoms, spin-polarised): 6.0 min (144 k-points, 2 steps) and 14 min (72 k-points, 6 steps) on 32 vCPUs (Intel Xeon).", "r²SCAN+rVV10 single point (22 atoms, 72 k-points, spin-polarised): 9.2 min on 16 vCPUs (Intel Xeon).", "r²SCAN+rVV10 single point (22 atoms, 144 k-points, spin-polarised): 3.8 min on 32 vCPUs (Intel Xeon).", "r²SCAN+rVV10 single point with band energies, 2 runs (22 atoms, 144 k-points, spin-polarised): 88 s (bands at 227 k-points) and 1.7 min (bands at 44 k-points) on 16 vCPUs (Intel Xeon).", "r²SCAN+rVV10 single point with density of states (22 atoms, 32 k-points, 256-point k-mesh for the density of states, spin-polarised): 90 s on 16 vCPUs (Intel Xeon).", "r²SCAN+rVV10+SOC single point with density of states (22 atoms, 32 k-points, 256-point k-mesh for the density of states): 31 min on 16 vCPUs (Intel Xeon).", "r²SCAN+rVV10+SOC single point with band energies (22 atoms, 32 k-points, bands at 11 k-points): 50 s on 16 vCPUs (Intel Xeon).", "Together these used 27 vCPU-hours."]}}